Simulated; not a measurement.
{"material": "amorphous Y₀.₇B₀.₃O₁.₅ on GaN", "family": "amorphous insulators on GaN and silicon carbide", "design": {"channel": "GaN", "host": "Y", "guest": "B", "share": 0.3, "nitrogen": 0}, "what": "one cell of amorphous Y₀.₇B₀.₃O₁.₅", "formula": "Y28B12O60", "method": "Quenched from the melt with the learned potential PET-MAD, which also gave the vibrations, and relaxed with its cell in r²SCAN (our DFT code). The gap with vibrations is from one snapshot, so its difference from the gap at rest is noisy. A gap is at Γ. It passes over one filled level for every 20 anions, and up to as many empty ones that are spread over fewer than ten atoms. The optical permittivity is from r²SCAN in VASP.", "check_against_measurements": {"summary": "Barriers for holes were compared with 18 photoemission values from three groups, mostly of simple oxides on GaN. A change of insulator within one group's values was 0.63 eV off, against 1.03 eV for predicting no change, but among the metal oxides alone it was hardly better than predicting no change. Barriers for electrons failed the same check (1.6 eV off, no better than no change), and oxynitrides, the interface's own dipole and the other properties are unchecked.", "properties": {"barrier for holes": {"bar": "missed, with an error in a change of 0.63 eV, where 0.5 was allowed and predicting no change gives 1.03", "least_change_taken_as_resolved": "0.65 eV"}}, "failed": {"barrier for electrons": "an error in a change of 1.63 eV, against a bar of 0.50 and 1.60 for predicting no change"}}, "known_limit": "Against 12 measured cases on GaN and SiC, ten of this method's conduction edges were within about 0.8 eV, as often high as low. MgO's was about 3 eV too low, and that of an oxide of Al and Ti 1.5 eV too high. So a change in the barrier for electrons between insulators was no better than predicting none.", "caveats": ["By our own rule, a cell is partly crystallised if its cations' strongest Bragg peak is over half a perfect crystal's. Glassy ones have 0.15 to 0.4 of it, and some lie between.", "The hybrid's gaps of these glasses can miss those of real films by about 2 eV either way. Silica's is 9.9 eV against a measured 8.9 (Afanas'ev and Stesmans, 2000), and MgO's barriers on GaN are 2.3 eV for holes and 0.1 for electrons, against a measured 1.2 and 2.8 (Supardan and colleagues, 2019)."], "quench_ps": 13.8, "partly_crystallised": false, "density_g_cm3": 4.357, "optical_permittivity_zz": 3.305, "gap_ev": {"r2scan": 4.602, "hse06": 5.65, "dielectric_dependent_pbe0": 6.881, "dielectric_dependent_pbe0_with_vibrations": 6.609}, "cations": {"B": {"anions_around": 3.25, "median_bond_angstrom": 1.379}, "Y": {"anions_around": 6.643, "median_bond_angstrom": 2.313}}, "largest_force_left_ev_angstrom": 0.073, "structure_from_learned_potential": {"lattice_angstrom": [[11.18, 0.0, 0.0], [0.0, 11.18, 0.0], [0.0, 0.0, 11.18]], "sites_fractional": [["O", 0.0718, 0.6037, 0.8816], ["B", 0.985, 0.6796, 0.9304], ["Y", 0.1554, 0.5543, 0.7006], ["O", 0.7855, 0.3982, 0.797], ["B", 0.9424, 0.1326, 0.0884], ["O", 0.1352, 0.756, 0.6499], ["Y", 0.5902, 0.4242, 0.4861], ["B", 0.1993, 0.6916, 0.3301], ["O", 0.458, 0.4078, 0.8], ["Y", 0.3156, 0.0527, 0.9354], ["Y", 0.6864, 0.6853, 0.9939], ["O", 0.714, 0.567, 0.5529], ["O", 0.2715, 0.6738, 0.0385], ["O", 0.2469, 0.4005, 0.8072], ["O", 0.788, 0.0804, 0.5957], ["Y", 0.5867, 0.0888, 0.0699], ["O", 0.464, 0.262, 0.4564], ["O", 0.7981, 0.8172, 0.3312], ["Y", 0.1569, 0.9044, 0.4809], ["O", 0.954, 0.4429, 0.0496], ["O", 0.6075, 0.7338, 0.3395], ["Y", 0.7991, 0.5799, 0.7301], ["O", 0.6712, 0.2886, 0.5955], ["O", 0.9525, 0.197, 0.9702], ["O", 0.5162, 0.0742, 0.8851], ["O", 0.8194, 0.1824, 0.1397], ["O", 0.2074, 0.5723, 0.3008], ["O", 0.6399, 0.9349, 0.4121], ["O", 0.1443, 0.9621, 0.8714], ["Y", 0.8569, 0.2745, 0.6591], ["Y", 0.0667, 0.9315, 0.1771], ["Y", 0.3064, 0.4287, 0.3937], ["O", 0.4291, 0.521, 0.5283], ["O", 0.9261, 0.0072, 0.0582], ["O", 0.8214, 0.1512, 0.3586], ["O", 0.9683, 0.6302, 0.6499], ["Y", 0.7965, 0.3206, 0.9718], ["O", 0.4068, 0.1199, 0.1048], ["Y", 0.9645, 0.0178, 0.8624], ["Y", 0.4813, 0.613, 0.6943], ["O", 0.0104, 0.9744, 0.63], ["O", 0.4112, 0.8952, 0.2494], ["O", 0.2018, 0.4295, 0.0577], ["Y", 0.0405, 0.1823, 0.367], ["B", 0.6783, 0.8328, 0.3532], ["O", 0.7571, 0.9353, 0.7531], ["Y", 0.5773, 0.4137, 0.1588], ["Y", 0.4487, 0.8253, 0.4455], ["B", 0.0241, 0.7266, 0.6015], ["O", 0.6355, 0.6623, 0.8114], ["Y", 0.2081, 0.7793, 0.8759], ["Y", 0.5507, 0.9078, 0.7765], ["O", 0.6073, 0.8606, 0.0269], ["Y", 0.783, 0.618, 0.3703], ["O", 0.533, 0.0776, 0.639], ["O", 0.1399, 0.1197, 0.5511], ["Y", 0.3521, 0.5161, 0.965], ["Y", 0.0928, 0.3362, 0.9191], ["O", 0.6117, 0.2794, 0.0012], ["O", 0.2623, 0.9249, 0.1], ["O", 0.1198, 0.7575, 0.2629], ["O", 0.9799, 0.7763, 0.4998], ["Y", 0.6275, 0.134, 0.4694], ["B", 0.7636, 0.0493, 0.7138], ["O", 0.2089, 0.2709, 0.3425], ["O", 0.0103, 0.9858, 0.3672], ["B", 0.7644, 0.1737, 0.2529], ["O", 0.867, 0.6733, 0.9022], ["Y", 0.3442, 0.1471, 0.5579], ["B", 0.8707, 0.5062, 0.1146], ["Y", 0.5688, 0.2273, 0.7752], ["B", 0.0586, 0.0865, 0.6385], ["B", 0.352, 0.3457, 0.7786], ["Y", 0.1076, 0.5926, 0.1269], ["O", 0.9768, 0.3233, 0.4998], ["O", 0.2673, 0.7423, 0.4177], ["O", 0.2096, 0.2039, 0.9744], ["O", 0.7643, 0.1443, 0.7963], ["B", 0.3054, 0.9494, 0.2172], ["O", 0.7528, 0.4965, 0.0754], ["O", 0.5172, 0.5937, 0.0558], ["Y", 0.4283, 0.7905, 0.0791], ["O", 0.0189, 0.1602, 0.7285], ["O", 0.0396, 0.1509, 0.1703], ["O", 0.2263, 0.0042, 0.291], ["O", 0.6416, 0.1873, 0.2528], ["B", 0.0548, 0.383, 0.5736], ["O", 0.3377, 0.9644, 0.5168], ["O", 0.019, 0.3996, 0.6929], ["O", 0.6715, 0.4682, 0.3181], ["O", 0.398, 0.3938, 0.2136], ["Y", 0.8662, 0.937, 0.4772], ["O", 0.9044, 0.578, 0.2067], ["O", 0.3599, 0.2301, 0.7398], ["Y", 0.269, 0.2503, 0.1568], ["O", 0.1606, 0.4347, 0.5395], ["O", 0.3175, 0.6276, 0.794], ["O", 0.0307, 0.7599, 0.0127], ["O", 0.3877, 0.8609, 0.8914], ["O", 0.4972, 0.7894, 0.6299]]}, "structure_after_r2scan": {"lattice_angstrom": [[11.452, -0.451, 0.045], [-0.451, 11.417, -0.258], [0.045, -0.258, 10.454]], "sites_fractional": [["O", 0.0508, 0.6324, 0.8582], ["B", 0.9785, 0.7001, 0.9333], ["Y", 0.1519, 0.5613, 0.6885], ["O", 0.7992, 0.4013, 0.8125], ["B", 0.9698, 0.13, 0.0845], ["O", 0.0998, 0.7242, 0.5907], ["Y", 0.5729, 0.3959, 0.4955], ["B", 0.2011, 0.7011, 0.3334], ["O", 0.4708, 0.4226, 0.8083], ["Y", 0.3057, 0.0343, 0.9322], ["Y", 0.6877, 0.7201, 0.0225], ["O", 0.6725, 0.5605, 0.5868], ["O", 0.2664, 0.6641, 0.0607], ["O", 0.2673, 0.3976, 0.7634], ["O", 0.8043, 0.0788, 0.6062], ["Y", 0.552, 0.075, 0.1073], ["O", 0.5016, 0.2173, 0.4175], ["O", 0.7576, 0.7791, 0.3165], ["Y", 0.1564, 0.8993, 0.477], ["O", 0.9262, 0.4553, 0.0599], ["O", 0.5483, 0.7627, 0.2956], ["Y", 0.7902, 0.578, 0.7525], ["O", 0.6815, 0.2831, 0.5946], ["O", 0.9723, 0.1899, 0.9643], ["O", 0.4987, 0.0792, 0.9046], ["O", 0.8774, 0.1953, 0.1653], ["O", 0.1902, 0.5827, 0.3019], ["O", 0.6473, 0.9226, 0.4177], ["O", 0.1299, 0.9396, 0.8862], ["Y", 0.858, 0.2712, 0.6644], ["Y", 0.0773, 0.9215, 0.1655], ["Y", 0.2983, 0.4579, 0.3779], ["O", 0.4215, 0.4999, 0.5278], ["O", 0.9325, 0.0061, 0.0637], ["O", 0.8426, 0.1165, 0.3711], ["O", 0.9336, 0.5818, 0.5998], ["Y", 0.8097, 0.2995, 0.9849], ["O", 0.3617, 0.1096, 0.1343], ["Y", 0.9492, 0.0003, 0.8516], ["Y", 0.4943, 0.618, 0.6924], ["O", 0.0143, 0.9638, 0.6266], ["O", 0.4329, 0.9578, 0.2507], ["O", 0.1748, 0.4204, 0.032], ["Y", 0.0498, 0.1671, 0.3598], ["B", 0.65, 0.8208, 0.3365], ["O", 0.7601, 0.9522, 0.7834], ["Y", 0.5756, 0.4482, 0.1432], ["Y", 0.449, 0.8599, 0.4631], ["B", 0.9837, 0.691, 0.5688], ["O", 0.6381, 0.685, 0.8281], ["Y", 0.2141, 0.7707, 0.906], ["Y", 0.5618, 0.9007, 0.812], ["O", 0.5962, 0.8842, 0.0407], ["Y", 0.7877, 0.6082, 0.4085], ["O", 0.6078, 0.0555, 0.6787], ["O", 0.1371, 0.117, 0.5413], ["Y", 0.3455, 0.5153, 0.967], ["Y", 0.1183, 0.298, 0.8614], ["O", 0.6195, 0.287, 0.0216], ["O", 0.2655, 0.9168, 0.11], ["O", 0.1182, 0.7699, 0.2941], ["O", 0.9085, 0.7587, 0.5105], ["Y", 0.6516, 0.1209, 0.4695], ["B", 0.733, 0.0567, 0.7213], ["O", 0.2291, 0.2743, 0.3483], ["O", 0.0107, 0.9702, 0.3578], ["B", 0.8018, 0.1484, 0.257], ["O", 0.8665, 0.7171, 0.9038], ["Y", 0.3294, 0.1563, 0.4813], ["B", 0.8562, 0.5251, 0.1328], ["Y", 0.5726, 0.2303, 0.7996], ["B", 0.0588, 0.0789, 0.6325], ["B", 0.3769, 0.36, 0.7421], ["Y", 0.0884, 0.5758, 0.1264], ["O", 0.9785, 0.3068, 0.489], ["O", 0.2927, 0.7508, 0.4052], ["O", 0.2576, 0.21, 0.9291], ["O", 0.7569, 0.1639, 0.8161], ["B", 0.3229, 0.0026, 0.2113], ["O", 0.7472, 0.5458, 0.0881], ["O", 0.5132, 0.6139, 0.0558], ["Y", 0.4262, 0.79, 0.119], ["O", 0.0223, 0.1518, 0.7292], ["O", 0.0823, 0.142, 0.1515], ["O", 0.239, 0.0246, 0.3106], ["O", 0.6843, 0.1418, 0.2434], ["B", 0.0557, 0.3787, 0.5597], ["O", 0.3312, 0.9795, 0.5468], ["O", 0.036, 0.3884, 0.6929], ["O", 0.6569, 0.467, 0.3284], ["O", 0.3854, 0.4167, 0.1774], ["Y", 0.8559, 0.931, 0.4699], ["O", 0.9052, 0.5755, 0.2428], ["O", 0.404, 0.2625, 0.6692], ["Y", 0.2559, 0.2639, 0.1349], ["O", 0.1472, 0.4472, 0.5138], ["O", 0.3089, 0.6307, 0.7929], ["O", 0.0322, 0.7483, 0.0436], ["O", 0.3884, 0.8555, 0.9073], ["O", 0.501, 0.7934, 0.6385]]}, "run_times": ["r²SCAN and HSE06 on the channel's crystal in our DFT code (4 atoms): 11 s on 16 vCPUs (Intel Xeon).", "melt, quench and vibrations of the glass with PET-MAD, 6 runs (100 atoms): 1,463 to 1,581 s each on 4 vCPUs (AMD EPYC).", "r²SCAN relaxation of the glass in our DFT code, 6 runs (100 atoms): 143 to 268 s each on 16 vCPUs (AMD EPYC).", "levels of the glass in our DFT code, once with HSE06 and twice with dielectric-dependent PBE0, 6 runs (100 atoms): 179 to 656 s each on 16 vCPUs (AMD EPYC, Intel Xeon).", "melt and quench of the insulator on the channel with PET-MAD, 10 runs (287 atoms): 721 to 3,861 s each on 16 vCPUs (AMD EPYC, Intel Xeon).", "r²SCAN relaxation of the stack in our DFT code, 10 runs (377 atoms): 347 to 742 s each on 16 vCPUs (AMD EPYC, Intel Xeon)."]}